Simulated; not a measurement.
{"formula": "CsBr", "space_group": "Pm-3m", "property": "the elastic constants, and the bulk, shear and Young's moduli", "method": {"name": "small strains, starting from the crystal as relaxed in PBE+D3", "program": "our DFT code", "run_in": "PBE+D3", "as_run": ["Our DFT code strained the relaxed crystal, in PBE+D3."], "in_general": "The cell is strained slightly along each independent direction, its atoms are relaxed, and the elastic constants are read from the stresses, in the ground state's own method and magnetic order. The moduli are Hill's means for a dense polycrystal at 0 K. They say how a perfect crystal gives at first, and nothing of when it yields or breaks. Our DFT code, VASP or ABINIT gives the forces and stresses, and our own scripts fit the constants to them. Outside our DFT code they also relax the atoms, and they correct VASP's stress for its cutoff."}, "notes": ["Our DFT code strained the relaxed crystal, in PBE+D3."], "values": {"bulk_modulus_in_GPa": 15, "shear_modulus_in_GPa": 9, "Young's_modulus_in_GPa": 22}, "structure": {"cell": {"a": 4.304}, "sites": [["Cs", "1a", 0, 0, 0], ["Br", "1b", 0.5, 0.5, 0.5]], "relaxed_in": "PBE+D3", "starting_structure": "a measured one from the Crystallography Open Database"}, "notes_on_the_results": {"notes": ["Elastic constants in GPa (atoms relaxed under strains of about 1%): C₁₁ = 29.5, C₁₂ = 7.2, C₄₄ = 7.4.", "A polycrystal, by Hill's mean: bulk modulus 14.7 GPa, shear modulus 8.8 GPa, Young's modulus 21.9 GPa, Poisson's ratio 0.25."]}, "run_times": {"this_calculation": ["Our DFT code, PBE+D3 relaxation in a fixed cell for the elastic constants, 2 runs (2 atoms, 256 k-points, 1 step): 2 s each on 4 vCPUs (Intel Xeon)."]}}